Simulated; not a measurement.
{"formula": "TlPaVO5", "space_group": "C2/c", "property": "refractive index and optical absorption", "method": {"name": "r²SCAN by independent particles, moved to HSE06's gap, without excitons, local fields, phonons or spin–orbit coupling", "program": "dft", "known_error": "We have no test on magnets, and in our tests on 54 other crystals with direct gaps over 1.2 eV, it missed the refractive index measured below the gap by 3% on average."}, "notes": ["HSE06 can hold up moments and open a false gap in a compound that is really a metal, as many with one d electron or a mixed valence are.", "The onsets share the error of HSE06's gap. In our tests on seven magnetic oxides of Ti or V, HSE06's gap was 0.9 to 2.2 eV wider than the measured one.", "Coordinates of k are in the reciprocal axes of the conventional cell.", "The remaining notes are on the crystal's structure and ground state.", "Few compounds of Pa have been made, so a missing competing phase is likelier than usual.", "r²SCAN can choose the wrong magnetic order, or give one to a crystal that really has none."], "caution": "The crystal's structure or ground state is in some doubt; see the notes after the results.", "structure": {"cell": {"a": 7.661, "b": 10.018, "c": 8.05, "beta": 117.5}, "sites": [["Tl", "4e", 0, 0.3322, 0.25], ["Pa", "4a", 0, 0, 0], ["V", "4e", 0, 0.6891, 0.25], ["O", "4e", 0, 0.0686, 0.25], ["O", "8f", 0.0815, 0.2024, 0.6218], ["O", "8f", 0.196, 0.4214, 0.8868]], "relaxed_in": "r²SCAN", "starting_structure": "a calculated one from the Alexandria database"}, "values": {"refractive_index_at_long_wavelengths": 2.13, "electronic_permittivity": 4.54, "refractive_index_at_589_nm": 2.32, "refractive_index_at_589_nm_by_polarisation": {"along c": 2.2, "perpendicular to the bc plane": 2.36, "along b": 2.4}, "birefringence_at_long_wavelengths": 0.123, "birefringence_at_589_nm": 0.198, "abbe_number": null, "onset_of_direct_absorption_at_1_per_μm_eV": 2.32, "onset_above_band_gap_eV": 0.1, "onset_of_direct_absorption_at_10_per_μm_eV": 2.44, "direct_absorption_at_589_nm_per_μm": 0, "efficiency_of_an_ideal_solar_cell_0.5_μm_thick_by_direct_absorption_percent": 15.2}, "ground_state": {"method": "r²SCAN", "program": "dft", "energy_above_hull_meV_per_atom": 90, "magnetic_order": "ferromagnetic"}, "notes_on_the_results": {"notes": ["Every transition is moved up by 1.99 eV, which makes the least direct gap 2.29 eV, as in HSE06. The band gap in HSE06 is 2.22 eV, and without phonons nothing is absorbed between the two.", "The transition across r²SCAN's least direct gap, at the zone-boundary point k = (0, 1, 0), is forbidden or nearly so: its Kane energy 2|p|²/m is under 0.01 eV. No transition at that point up to 3.0 eV higher has a mean Kane energy of 1 eV.", "Some polarisation reaches 1 per μm at 2.29 eV, and at 2.39 eV all of them do, a spread of 0.10 eV. The first polarisation lies along b and the last at 4° from c, 90° apart.", "Up to 9 eV, the mean ε₂, smoothed by 0.1 eV, has peaks of 2.0 at 2.5 eV and 2.4 at 3.4 eV.", "The mean index rises by 0.0665 from 656 to 486 nm, for an Abbe number of 19.9, which doesn't count, since the crystal absorbs at or near those wavelengths.", "Sunlight (AM1.5G) offers 10.4 mA/cm² above the band gap of 2.22 eV, of which a film 500 nm thick on a mirror, with no reflection at its front, absorbs 8.6 by direct transitions. With only the radiative loss of a perfect absorber with that gap, a film's efficiency would be 15.2%. That is as uncertain as the absorption near the edge.", "The shift exceeds the gap that it corrects, so the strength of the absorption near the edge is uncertain. Where that absorption is strong, the index is uncertain too, even at long wavelengths. In a magnet one shift for all transitions is crude, and those within an ion's own shell, which colour many such crystals, are missing. If p, d or f levels of Tl and Pa form a band edge, spin–orbit coupling mixes them, which can brighten a weak or forbidden transition, though not one that parity forbids, and can shrink the spread between polarisations. r²SCAN misplaces the f levels of Pa, so the transitions from or to them are unreliable.", "The remaining notes are on the crystal's structure and ground state.", "Without a U, the gap in r²SCAN of a compound with moments on an open d shell can be several times too narrow."]}, "run_times": {"this_property": ["HSE06 single point with band energies (16 atoms, 30 k-points, bands at 7 k-points, spin-polarised): 9.7 min on 16 vCPUs (Intel Xeon).", "r²SCAN single point with independent-particle optics, 2 runs (16 atoms, 288 k-points, spin-polarised): 77 s (1 k-point for the optics, 54 empty bands) and 7.4 min (90 empty bands, k·p interpolation between the k-points) on 16 vCPUs.", "Together these used 4.9 vCPU-hours."]}}